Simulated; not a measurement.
{"formula": "Sm(IO3)3", "space_group": "P2_1/c", "property": "point defect", "of": {"defect": "interstitial H"}, "method": {"name": "r²SCAN supercell at one k-point, searched from several starting structures in PBEsol, corrected for its size, and set against HSE06's band edges", "program": "VASP 6.6.1, with our DFT code for the band edges and the permittivity, and pydefect 0.10.1 for the correction"}, "notes": ["Charges from +1 to −1 were calculated, in a supercell of 104 atoms whose images lie 11.2 Å apart. There, at one mean-value k-point, away from Γ, VASP relaxed eleven defect structures with PBEsol, and then, with r²SCAN, the best at each charge that the defect held. A relaxation stops, often at its first step in the second functional, once it is predicted to gain under 4 meV more in the first or 8 meV in the second, and that gain is counted. One that runs out of steps may have up to 50 meV left. The size correction (after Kumagai and Oba) uses a static permittivity of 7.9 to 9.7 by axis.", "Only its likeliest places were calculated, so a lower one may have been missed. Only the nearest neighbours are listed, so longer bonds may be left out.", "The remaining notes are on the crystal's structure and ground state.", "Sm is calculated as trivalent, with its 4f electrons held in the core, so their moment and levels are left out. Its PAW file is pslibrary's, regenerated with an added f projector that was set by agreement with VASP.", "Sm's empty 4f level may really lie below the conduction band, and narrow the gap.", "The gap in r²SCAN is usually too narrow, unless a real 4f level lies inside it.", "The ground state's values with spin–orbit coupling are our DFT code's without it, plus the changes that VASP finds in r²SCAN, since our DFT code can't add it with our PAW files that hold 4f electrons in the core."], "caution": "Some of these results are doubtful; see the notes after them.", "structure": {"cell": {"a": 7.205, "b": 8.596, "c": 13.499, "beta": 99.6}, "sites": [["Sm", "4e", 0.1736, 0.2433, 0.1444], ["I", "4e", 0.1692, 0.7061, 0.112], ["I", "4e", 0.2681, 0.0223, 0.8904], ["I", "4e", 0.3282, 0.544, 0.8578], ["O", "4e", 0.0224, 0.5232, 0.3873], ["O", "4e", 0.0283, 0.1691, 0.4864], ["O", "4e", 0.1478, 0.6919, 0.825], ["O", "4e", 0.1586, 0.5274, 0.1824], ["O", "4e", 0.233, 0.2086, 0.8256], ["O", "4e", 0.3207, 0.0792, 0.0205], ["O", "4e", 0.338, 0.0285, 0.2327], ["O", "4e", 0.3627, 0.6641, 0.0466], ["O", "4e", 0.4745, 0.1727, 0.6354]], "relaxed_in": "r²SCAN", "starting_structure": "a calculated one from the Materials Project"}, "values": {"stable_charges": null, "transition_levels": null, "formation_energy_with_fermi_level_at_valence_band_top_eV": null, "formation_energy_with_fermi_level_in_mid_gap_eV": null}, "ground_state": {"method": "r²SCAN", "program": "our DFT code", "energy_above_hull_meV_per_atom": 6, "magnetic_order_without_4f_moments": "none"}, "notes_on_the_results": {"notes": ["The band edges are HSE06's, by our DFT code, 5.0 eV apart. Aligned by the mean electrostatic potential, HSE06's valence-band top lies 0.60 eV below r²SCAN's, and its conduction-band bottom 0.37 eV above r²SCAN's, whose gap is 4.03 eV with the supercell's settings. These values leave out spin–orbit coupling, which narrows the ground state's gap by 0.04 eV. The 4f electrons of Sm are held in the core, so any band edge, level or trapping that they would bring is left out. Unless it is said below, a deep level stays put while those edges move, so its depth changes by that edge's shift.", "The defect's levels aren't settled, since at a charge of 0 a run didn't finish or didn't settle.", "The study goes on without counting those runs of the defect, so none of the numbers below is settled. As the Fermi level rises through the gap, the defect's charge goes from +1 to 0, then −1. (+1/0) lies 2.90 eV above the valence-band top and 2.09 eV below the conduction-band bottom. (0/−1) lies 3.08 eV above the valence-band top and 1.91 eV below the conduction-band bottom. A missing state could only deepen the donor and acceptor levels.", "At a charge of +1, it has 1 O at 1.05 Å. At a charge of 0, with one unpaired electron and 50% of the atoms' spin on one I, it has 1 O at 0.99 Å. At a charge of −1, it has 1 O at 0.97 Å, and one I atom has moved 0.8 Å away from it.", "Formation energy, not settled: 1.31 eV with the Fermi level in mid-gap (−1.18 eV at the valence-band top and −0.19 eV at the conduction-band bottom), with a chemical potential, counted from the element at 0 K, of −1.57 eV for H, in equilibrium with I₂ gas at 1000 K and 1 bar, solid Sm₃IO₈ (structure by analogy) and solid Sm(IO₃)₃·2H₂O from the Materials Project. By these energies the crystal can't form from I₂ and O₂ at 1000 K and 1 bar (−1.06 eV for I and −1.10 eV for O), so the growth that needs the least of those gases is taken, whether or not it is the best. Steam and other gaseous compounds are counted only as solids at 0 K, so in a crystal that hydrogen reduces easily the true energy is higher. Where the energy is below zero, the defect would form until it had moved the Fermi level. The competing phases have Sm only as trivalent, so a real phase with another valence could raise the defect's least cost. From H₂ gas at 1000 K and 1 bar, whatever else that would form, H⁺ costs −2.04 eV with the Fermi level at the valence-band top.", "At a charge of 0 the defect can capture a hole from the valence-band top, which frees 2.90 eV. Its luminescence isn't settled, since its levels aren't, so these numbers are only for information. The atoms then move, by 6.0 amu^½ Å in mass-weighted distance, and give 1.42 eV to phonons, so the emission peaks at 1.48 eV. Of that relaxation, 0.22 eV is the correction for the cell's size, mostly for the ions' polarisation beyond it. The motion and its forces are only those within the cell. By the forces that set off that motion, the phonons' mean energy is 46 meV, and so the Huang–Rhys factor is 31. That makes the band 0.60 eV wide at half its height in the cold, and 0.71 eV at 300 K. The two states' parabolas cross 0.38 eV up, which is the classical barrier to capture without light. Any error in HSE06's gap passes into these energies.", "At a charge of 0 at least one starting structure didn't settle, or rearranged the whole cell, and is left out. In r²SCAN the lowest state at a charge of −1 came from the proton's own structure, and lies 1.21 eV below the best from the other starting structures. From +1 to that state the H stays bonded to O, and one I–O bond lengthens from 1.93 to 2.90 Å.", "The remaining notes are on the crystal's structure and ground state.", "The crystal lies 6 meV per atom above another structure of this formula, one built by analogy with a form of PrI₃O₉, in space group P2_1/c too but with its atoms arranged differently."], "on_the_method": {"known_error": "This sort of defect wasn't checked systematically, but donors' levels deeper than 0.1 eV were 0.4 eV from measured ones on average, and anion vacancies' 0.6 eV; formation energies were 0.5 eV off for Schottky and Frenkel pairs, nearly all in halides, and a like calculation of neutral oxygen vacancies was 0.8 eV off."}}, "run_times": {"this_property": ["Our DFT code, r²SCAN single point (52 atoms, 18 k-points): 10 s on 16 vCPUs (AMD EPYC).", "Our DFT code, HSE06 single point with band energies (52 atoms, 8 k-points, bands at 1 k-point): 6.9 min on 32 vCPUs (Intel Xeon).", "Our DFT code, r²SCAN single point with band energies (52 atoms, 24 k-points, bands at 4 k-points): 12 s on 16 vCPUs (AMD EPYC).", "Our DFT code, r²SCAN DFPT Γ-point phonons, permittivity and Born charges with their ground state (52 atoms, 18 k-points): 83 min on 16 vCPUs (AMD EPYC).", "pydefect, finite-size charge corrections, 14 runs: 1 to 3 s each on 4 vCPUs (AMD EPYC), summing to 28 s.", "Its runs, timed or not, include those on the perfect crystal, and any on an element, but not those behind its hull of competing phases."]}}